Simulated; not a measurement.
{"formula": "MnSn5Br12", "space_group": "C2/m", "property": "magnetic ordering temperature, exchange couplings and magnons", "method": {"name": "r²SCAN+U+rVV10 (U = 1.7 eV on Mn) fit to collinear orders' energies, with a classical Monte Carlo", "program": "The DFT code and UppASD 6.0.2", "known_error": "On oxides and fluorides with a U it was mostly too low, and came within a quarter of the measured ordering temperature for 7 of 9 in our first test but only 1 of 11 in a second, where it gave 0.1 to 2 times the measured one, and it was far too high for a ferromagnetic iodide."}, "notes": ["These values belong to the calculated collinear order, which may well not be the real one, and another order would have others.", "The couplings are from the energies of collinear orders, with the relaxed crystal held. 10 runs were made, in cells of up to 36 atoms. The k-meshes have 9 to 12 points.", "The model leaves out anisotropy, which can hold a collinear order against a small gain.", "The Curie–Weiss temperature is much rougher than an ordering temperature, and can have the wrong sign where couplings compete.", "A coupling's neighbours are the number of such pairs that an atom of its first site has, on average.", "With the same couplings, quantum spins S would have mean-field and Curie–Weiss temperatures (S + 1)/S times as large as these classical ones.", "With a U the couplings and magnons may still be too strong. Classical spins order too low, which can hide that in the temperature.", "The values leave out spin–orbit coupling.", "The remaining notes are on the crystal's structure and ground state.", "In our tests on five chlorides and bromides, the gap in r²SCAN with a U was up to 1.5 eV too narrow.", "r²SCAN+U+rVV10 can choose the wrong magnetic order, or give one to a crystal that really has none."], "caution": "Some of these results are doubtful; see the notes after them.", "values": {"curie_temperature_K": null, "mean_field_temperature_K": null, "curie_weiss_temperature_K": -1.5, "model_keeps_the_order": false, "magnon_bandwidth_meV": null, "mean_spins_with_what_they_induce_μB": {"Mn": 5.0}, "chief_couplings": [{"pair": "Mn–Mn", "distance_Å": 7.34, "neighbours": 6, "J_meV": -0.07}]}, "structure": {"cell": {"a": 7.341, "b": 12.707, "c": 12.829, "beta": 78.95}, "sites": [["Mn", "2a", 0, 0, 0], ["Sn", "2d", 0, 0.5, 0.5], ["Sn", "4g", 0, 0.3333, 0], ["Sn", "4h", 0, 0.1663, 0.5], ["Br", "4i", 0.2158, 0, 0.3633], ["Br", "4i", 0.3454, 0, 0.8763], ["Br", "8j", 0.1108, 0.1523, 0.1236], ["Br", "8j", 0.2105, 0.3317, 0.3647]], "relaxed_in": "r²SCAN+U+rVV10 (U = 1.7 eV on Mn)", "starting_structure": "a calculated one from the Alexandria database"}, "ground_state": {"method": "r²SCAN+U+rVV10", "program": "dft", "energy_above_hull_meV_per_atom": 48, "magnetic_order": "ferromagnetic", "kind_of_order_is_decided_in_this_method": false}, "notes_on_the_results": {"notes": ["They are fitted to E = −Σ J e·e over pairs of unit vectors, so a positive J favours parallel spins. There are 3 couplings, out to 12.8 Å, which take in those of longer bonds. Of the couplings, 1 is too small to tell from none, and taken as none. The fit misses the energies by 0.00 meV per spin, where those energies span 0.27 meV per spin. One of the orders lies 0.27 meV per spin below the calculated order.", "All of one atom's couplings add up to: Mn −0.40 meV.", "Cooled in UppASD, the model ends in a spiral or canted state, 0.30 meV per spin below this order. In that state the Mn–Mn pairs at 7.34 Å that are parallel in this order have a mean cosine of −0.50.", "In a classical Monte Carlo (UppASD) the cooled state orders at 0.24 K, against 0.76 K in mean field. Since that state isn't the collinear order that was calculated, neither of its temperatures is given as a value. In one direction its order has next to no stiffness, since its layers or chains are hardly coupled or since couplings cancel, and a lone layer or chain of such spins never quite orders. So the Monte Carlo's figure is only an estimate: the temperature at which the order spreads across the finite sample that was simulated, or across one of its layers. Whether and where the real crystal orders would depend on its anisotropy and on quantum fluctuations, which are left out.", "The remaining notes are on the crystal's structure and ground state.", "The magnetic order is undecided, since the lowest states are too close to rank with confidence. The spins lie 7.3 Å or more apart and hardly couple, so they would be paramagnetic at all but the lowest temperatures."]}, "run_times": {"this_property": ["r²SCAN+U+rVV10 single point, 10 runs (36 atoms, spin-polarised): from 11 s (9 k-points) to 31 s (12 k-points) on 16 vCPUs (Intel Xeon), summing to 2.8 min.", "UppASD, classical Heisenberg Monte Carlo temperature scan with the model's ground state (1 spin and 3 couplings per cell, supercells of some thousands of spins): 34 s on 16 vCPUs (Intel Xeon).", "Together these used 54 vCPU-minutes."]}}